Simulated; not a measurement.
{"formula": "Ta2VF12", "space_group": "P-1", "property": "Bader charges", "method": {"name": "r²SCAN+U+rVV10 (U = 1 eV on V), with Bader's analysis of the density", "program": "our DFT code", "known_error": "In our tests on over 100 crystals, our DFT code's and VASP's mean charges of an element differed by 0.01 e in the median, and by about 0.3 e at most, in perchlorates, where our DFT code's match a calculation with all the electrons."}, "notes": ["Sites are numbered by element in the order of the structure's list, and are given only where an element's atoms differ by 0.05 e or more.", "A Bader charge is not an oxidation state: in a salt it's usually smaller, and in an alloy it also counts how the atoms share the space.", "Our own script averages the atoms' charges, and gives any maximum of the density on a bond between two like atoms of a non-metal or metalloid to those atoms.", "The values leave out spin–orbit coupling.", "The remaining notes are on the crystal's structure and ground state.", "In our tests on five chlorides and bromides, the gap in r²SCAN with a U was up to 1.5 eV too narrow. We have tested no fluoride, whose gap may be several eV too narrow.", "With spin–orbit coupling a gap in r²SCAN+U+rVV10 is usually too narrow, so it needn't be nearer the real one than the gap without.", "r²SCAN+U+rVV10 can choose the wrong magnetic order, or give one to a crystal that really has none."], "caution": "The crystal's structure or ground state is in some doubt; see the notes after the results.", "structure": {"cell": {"a": 4.986, "b": 5.422, "c": 8.702, "alpha": 74.42, "beta": 90.01, "gamma": 63.45}, "sites": [["Ta", "2i", 0.2603, 0.517, 0.7269], ["V", "1a", 0, 0, 0], ["F", "2i", 0.0293, 0.2628, 0.4528], ["F", "2i", 0.0066, 0.7367, 0.8653], ["F", "2i", 0.0675, 0.2681, 0.8019], ["F", "2i", 0.4597, 0.7391, 0.0691], ["F", "2i", 0.4499, 0.7475, 0.7087], ["F", "2i", 0.5358, 0.2652, 0.6283]], "relaxed_in": "r²SCAN+U+rVV10 (U = 1 eV on V)", "starting_structure": "a guess, made by putting other elements into another crystal's structure, and relaxing or resizing it with learned potentials"}, "values": {"mean_charges_e": {"Ta": 3.28, "V": 1.69, "F": -0.69}, "charges_of_unlike_sites_e": {"F1": -0.63, "F2": -0.73, "F3": -0.73, "F4": -0.75, "F5": -0.64, "F6": -0.64}, "mean_basin_volumes_Å3": {"Ta": 8.7, "V": 10.2, "F": 14.4}}, "ground_state": {"method": "r²SCAN+U+rVV10", "program": "our DFT code", "energy_above_hull_meV_per_atom": 0, "magnetic_order": "ferromagnetic", "kind_of_order_is_decided_in_this_method": false}, "notes_on_the_results": {"notes": ["The remaining notes are on the crystal's structure and ground state.", "The crystal's relaxation moved far from the starting structure.", "The magnetic order is undecided, since the lowest states are too close to rank with confidence.", "The gap depends on the order: in r²SCAN+U+rVV10 and on the same k-points, another state, with opposed spins and no net moment, has a gap that is 0.06 eV wider."]}, "run_times": {"this_property": ["Our DFT code, r²SCAN+U+rVV10 single point with Bader charges (15 atoms, 240 k-points, spin-polarised): 46 s on 16 vCPUs (AMD EPYC)."]}}